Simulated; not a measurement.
{"material": "amorphous SiO₂/largely crystalline HfO₂ with an oxide layer of 50% Dy and 50% Ti", "family": "dipole layers between amorphous silica and largely crystalline hafnia", "design": {"dopant": "Dy", "codopant": "Ti", "share": 50}, "added_cations_1e14_per_cm2": {"Dy": 3.63, "Ti": 3.63}, "method": "Learned potentials made this structure. NEP89 quenched the two films, and PET-MAD relaxed them, and then, with every mass set to 25 u, melted the middle of the stack at 5000 K, held it at 3200 K for 4.5 ps, cooled it to 1400 K in 9 ps and then to 100 K, and relaxed it. r²SCAN in our DFT code at 500 eV (PAW, Γ point, dipole correction) then relaxed it for up to 12 steps, towards 0.12 eV/Å. Atoms tagged 0 stayed where the potentials put them, and those tagged 2 moved as one body. The undoped stacks' and crystalline oxides' values were calculated beforehand in our DFT code, with the same PAW files. A threshold shift is the vacuum step of a blank, which is the same stack with a layer of HfO₂, less this stack's. The learned potential is poor for open 4f shells, so it melted Y in place of Dy, and only the DFT relaxation tells the two apart. There Dy is trivalent, with its 4f electrons held in the core, so their levels are left out of the gap.", "check_against_measurements": "This method missed its check: for six elements, differences between mean shifts were 0.32 V off, where 0.25 was allowed and predicting no change gives 0.44. That supports a large change's direction, and not its size. The other quantities are unchecked. Measured with Dy alone, in other stacks: about −0.25 V from a 1 nm cap, of which an unknown share reached the interface (Van Elshocht et al., Journal of Vacuum Science and Technology B 27, 209, 2009). Measured with Ti alone, in other stacks: about +0.25 V for 1 nm of its oxide (Maeng et al., Applied Physics Letters 96, 082905, 2010).", "limits": "There is no silicon channel, gate metal or fixed charge, and the layer was put at the interface by hand. The potentials have no explicit long-range electrostatics. PET-MAD's energies favour large dipoles more than r²SCAN's do, so it probably exaggerates differences between layers. The slab's free faces can set its gap. The melt's height is fixed by an assumed volume for each oxide, which the added thickness mostly repeats.", "note": "This is one small glass. Its step scatters from glass to glass by 0.6 to 1.2 V, depending on the layer, so only the mean of many is a prediction. A state's shares are as our DFT code divides it among the atoms, and another division would give other shares.", "caution": "Some of these results are doubtful; see the notes after them.", "zero_of_the_shifts": "The blank only adds HfO₂ to HfO₂, which should shift nothing, yet its vacuum step lies 0.26 ± 0.05 V from that of the stack with no layer, for an unknown cause. So the zero of these shifts is unsure by about that much, and those from the blank were mostly more negative than the measured ones. This layer's mean shift is negative from the blank and positive from the stack with no layer, so the calculation doesn't show which way it moves a threshold.", "threshold_shift_of_all_cells_V": {"mean": -0.219, "standard_error": 0.068, "cells": 127, "mean_from_the_stack_with_no_layer": 0.053}, "r2SCAN": {"vacuum_step_hafnia_less_silica_eV": -1.167, "slab_gap_eV": 2.868, "highest_filled_state_shares": {"Si": 0.0, "O": 0.96, "Hf": 0.04, "Ti": 0.0, "Dy": 0.0}, "lowest_empty_state_shares": {"Si": 0.01, "O": 0.21, "Hf": 0.04, "Ti": 0.74, "Dy": 0.0}, "threshold_shift_V": -0.766, "largest_force_left_eV_per_angstrom": 0.077, "dopants": {"Dy": {"effective_coordination_number": 5.07, "oxygen_bond_angstrom": 2.258, "share_of_its_oxygens_on_Si": 0.82, "share_of_its_oxygens_on_Hf": 0.18}, "Ti": {"effective_coordination_number": 4.03, "oxygen_bond_angstrom": 1.857, "share_of_its_oxygens_on_Si": 0.29, "share_of_its_oxygens_on_Hf": 0.71}}, "Si_O_Si_bridges": 37, "oxygens_on_one_Si": 22, "O_O_bonds": 0}, "structure_from_the_learned_potentials": {"cell_angstrom": [10.5, 10.5, 29.0], "elements": "Si O O O O Si Si O O O Si O Si O O Si Si O Si Si O O O O O O O Si O O Si O O O O O O O Si O Si Si O O Si O Si O O O O Si O O O O Si O O O Si O O Si O O Si O O Si Si Si O Hf Hf O O O O O O O O Hf O Hf O O O O O Hf O Hf O Hf O O O O O Hf Hf O O Hf Hf O O O O O Hf Hf O O O O Hf Hf O O O O Hf Hf O O O O Hf Hf O O Hf Hf O Hf Hf O O O Hf O O Ti Dy Ti O O O O O O O O O Ti O Dy Dy O Ti O Dy O", "tags": "0000010110110111001010101011001011000011011001010110110111100001101001002212221211111122212121211221211122121112221111221221121112222221122122111111111111111111111111", "positions_angstrom": [[2.89, 8.423, 5.814], [7.888, 6.806, 6.162], [8.286, 2.009, 7.141], [9.665, 8.575, 5.666], [4.387, 8.602, 5.239], [9.359, 8.446, 12.495], [6.776, 9.222, 8.696], [4.212, 3.587, 9.76], [8.707, 9.644, 13.475], [8.072, 8.752, 7.832], [1.642, 0.026, 14.488], [9.982, 5.134, 10.727], [1.938, 3.24, 6.881], [6.341, 8.135, 9.766], [7.354, 2.233, 14.322], [8.721, 4.776, 9.765], [1.843, 8.073, 8.355], [3.144, 2.26, 6.402], [8.821, 6.824, 14.783], [1.388, 6.0, 6.356], [5.848, 1.727, 10.55], [4.971, 0.527, 5.649], [3.851, 3.995, 17.457], [1.742, 9.541, 5.457], [8.658, 3.068, 9.739], [8.966, 5.626, 8.351], [7.345, 7.454, 14.489], [6.013, 3.033, 13.721], [0.643, 9.047, 7.814], [0.4, 2.81, 6.577], [8.83, 1.36, 9.648], [2.182, 4.626, 6.118], [2.427, 4.202, 14.89], [5.025, 2.013, 12.927], [7.006, 9.18, 5.404], [5.868, 2.868, 6.093], [1.496, 6.551, 7.888], [10.315, 5.756, 6.058], [2.117, 5.632, 14.073], [7.42, 5.607, 10.382], [8.16, 8.385, 6.238], [5.265, 0.841, 11.81], [6.477, 10.44, 12.469], [10.125, 0.452, 6.186], [8.85, 5.644, 6.727], [0.094, 8.783, 11.588], [0.329, 9.528, 6.276], [2.249, 8.397, 9.902], [4.987, 1.571, 8.153], [9.448, 0.837, 11.037], [0.898, 5.228, 13.082], [9.874, 1.693, 7.158], [7.616, 0.226, 9.245], [3.277, 6.468, 13.379], [2.157, 7.042, 5.379], [4.073, 10.261, 11.583], [6.897, 7.057, 10.901], [1.947, 4.219, 10.982], [2.38, 7.459, 17.461], [5.635, 9.435, 7.569], [4.702, 1.822, 6.56], [6.578, 3.609, 8.455], [3.113, 8.473, 7.431], [0.511, 4.356, 11.735], [8.059, 7.842, 11.696], [1.97, 3.516, 8.466], [2.617, 3.189, 9.915], [10.328, 1.296, 8.643], [8.047, 4.34, 6.263], [5.44, 2.66, 9.276], [7.188, 3.207, 6.985], [5.518, 9.542, 5.956], [3.493, 2.103, 21.933], [10.492, 0.633, 23.327], [0.135, 4.404, 15.578], [6.988, 2.102, 21.938], [5.237, 4.59, 23.703], [5.243, 7.031, 23.754], [7.136, 8.811, 17.87], [5.244, 9.84, 23.7], [9.791, 7.318, 13.596], [0.926, 0.389, 13.113], [8.716, 8.862, 19.976], [3.227, 7.353, 19.219], [8.937, 5.217, 15.008], [0.091, 4.598, 19.58], [10.489, 4.63, 21.746], [10.487, 7.354, 21.941], [10.498, 9.882, 21.742], [9.466, 7.436, 16.163], [1.745, 9.837, 23.697], [1.042, 8.16, 16.286], [3.49, 4.631, 21.748], [3.432, 4.07, 19.547], [10.49, 2.105, 21.94], [7.032, 2.846, 19.437], [10.415, 8.764, 17.901], [3.491, 7.352, 21.944], [8.738, 4.59, 23.702], [8.894, 3.355, 20.005], [6.995, 7.35, 21.935], [4.238, 10.005, 15.593], [10.456, 1.623, 16.942], [2.072, 5.706, 19.531], [1.745, 1.778, 23.75], [3.493, 0.632, 23.325], [6.698, 9.581, 19.571], [8.736, 7.034, 23.761], [6.258, 4.457, 13.106], [5.061, 8.534, 20.004], [8.506, 1.437, 16.988], [3.497, 9.876, 21.743], [6.991, 5.884, 23.33], [8.739, 3.22, 22.229], [3.589, 1.875, 19.222], [9.776, 6.291, 19.186], [6.596, 3.451, 17.584], [1.634, 3.321, 20.117], [6.99, 0.635, 23.329], [8.74, 8.47, 22.226], [10.357, 2.531, 15.099], [1.738, 4.586, 23.702], [8.744, 9.843, 23.694], [5.324, 3.486, 20.143], [0.179, 9.64, 19.634], [1.74, 8.468, 22.226], [5.165, 6.073, 16.102], [2.07, 2.139, 16.823], [4.61, 5.875, 18.994], [5.238, 1.783, 23.756], [5.24, 3.222, 22.228], [5.244, 8.468, 22.227], [1.734, 7.029, 23.756], [6.991, 9.88, 21.745], [10.486, 5.882, 23.332], [8.633, 7.496, 18.088], [7.3, 6.03, 17.917], [1.741, 3.22, 22.226], [3.488, 5.882, 23.333], [1.766, 8.597, 20.076], [8.738, 1.783, 23.755], [6.992, 4.628, 21.747], [6.663, 1.829, 16.284], [3.464, 9.737, 17.407], [5.272, 3.226, 15.191], [2.889, 0.934, 18.032], [1.061, 0.04, 10.746], [3.538, 3.019, 16.02], [2.35, 1.68, 10.331], [0.584, 10.464, 15.777], [6.322, 10.413, 15.403], [1.229, 6.298, 15.311], [3.035, 0.854, 14.716], [0.003, 3.809, 17.478], [4.592, 1.369, 16.697], [6.66, 0.983, 19.052], [5.022, 8.696, 14.058], [6.795, 9.389, 13.927], [5.537, 6.997, 11.79], [5.486, 6.264, 13.993], [9.387, 1.455, 13.225], [2.288, 9.001, 14.778], [5.698, 5.313, 17.555], [0.892, 0.719, 18.627], [3.675, 8.162, 11.736], [10.295, 3.069, 12.303]]}, "structure_after_r2SCAN": {"cell_angstrom": [10.5, 10.5, 29.0], "elements": "Si O O O O Si Si O O O Si O Si O O Si Si O Si Si O O O O O O O Si O O Si O O O O O O O Si O Si Si O O Si O Si O O O O Si O O O O Si O O O Si O O Si O O Si O O Si Si Si O Hf Hf O O O O O O O O Hf O Hf O O O O O Hf O Hf O Hf O O O O O Hf Hf O O Hf Hf O O O O O Hf Hf O O O O Hf Hf O O O O Hf Hf O O O O Hf Hf O O Hf Hf O Hf Hf O O O Hf O O Ti Dy Ti O O O O O O O O O Ti O Dy Dy O Ti O Dy O", "tags": "0000010110110111001010101011001011000011011001010110110111100001101001002212221211111122212121211221211122121112221111221221121112222221122122111111111111111111111111", "positions_angstrom": [[2.89, 8.423, 5.814], [7.888, 6.806, 6.162], [8.286, 2.009, 7.141], [9.665, 8.575, 5.666], [4.387, 8.602, 5.239], [9.337, 8.374, 12.367], [6.776, 9.222, 8.696], [4.209, 3.578, 9.763], [8.733, 9.554, 13.39], [8.072, 8.752, 7.832], [1.658, -0.058, 14.295], [9.956, 5.102, 10.718], [1.938, 3.24, 6.881], [6.311, 8.104, 9.714], [7.384, 2.188, 14.199], [8.704, 4.753, 9.745], [1.843, 8.073, 8.355], [3.144, 2.26, 6.402], [8.802, 6.722, 14.61], [1.388, 6.0, 6.356], [5.899, 1.751, 10.528], [4.971, 0.527, 5.649], [3.878, 3.919, 17.288], [1.742, 9.541, 5.457], [8.64, 3.047, 9.706], [8.966, 5.626, 8.351], [7.325, 7.348, 14.344], [6.054, 2.998, 13.604], [0.643, 9.047, 7.814], [0.4, 2.81, 6.577], [8.789, 1.348, 9.616], [2.182, 4.626, 6.118], [2.488, 4.115, 14.748], [5.034, 1.958, 12.88], [7.006, 9.18, 5.404], [5.868, 2.868, 6.093], [1.496, 6.551, 7.888], [10.315, 5.756, 6.058], [2.13, 5.533, 13.972], [7.39, 5.569, 10.334], [8.16, 8.385, 6.238], [5.304, 0.817, 11.743], [6.544, 10.431, 12.37], [10.125, 0.452, 6.186], [8.85, 5.644, 6.727], [0.014, 8.718, 11.399], [0.329, 9.528, 6.276], [2.244, 8.422, 9.89], [4.987, 1.571, 8.153], [9.39, 0.767, 10.979], [0.85, 5.08, 13.07], [9.874, 1.693, 7.158], [7.572, 0.229, 9.204], [3.259, 6.383, 13.253], [2.157, 7.042, 5.379], [4.137, 10.235, 11.494], [6.842, 7.011, 10.83], [1.936, 4.172, 10.966], [2.346, 7.442, 17.285], [5.635, 9.435, 7.569], [4.702, 1.822, 6.56], [6.578, 3.609, 8.455], [3.113, 8.473, 7.431], [0.482, 4.268, 11.676], [7.974, 7.812, 11.648], [1.97, 3.516, 8.466], [2.62, 3.149, 9.902], [10.328, 1.296, 8.643], [8.047, 4.34, 6.263], [5.441, 2.667, 9.266], [7.188, 3.207, 6.985], [5.518, 9.542, 5.956], [3.465, 2.037, 21.713], [10.464, 0.567, 23.106], [0.111, 4.332, 15.38], [6.961, 2.037, 21.717], [5.21, 4.524, 23.482], [5.216, 6.965, 23.533], [7.112, 8.744, 17.655], [5.217, 9.774, 23.479], [9.79, 7.221, 13.435], [0.926, 0.301, 12.93], [8.682, 8.794, 19.759], [3.216, 7.299, 19.026], [8.9, 5.116, 14.824], [0.068, 4.525, 19.362], [10.462, 4.565, 21.525], [10.459, 7.288, 21.72], [10.47, 9.816, 21.521], [9.454, 7.33, 15.984], [1.717, 9.771, 23.476], [1.017, 8.096, 16.086], [3.462, 4.565, 21.527], [3.407, 4.011, 19.351], [10.463, 2.039, 21.719], [7.005, 2.786, 19.268], [10.387, 8.712, 17.69], [3.463, 7.286, 21.723], [8.711, 4.524, 23.481], [8.881, 3.28, 19.797], [6.967, 7.284, 21.714], [4.262, 9.942, 15.412], [10.48, 1.561, 16.762], [2.051, 5.642, 19.313], [1.717, 1.713, 23.529], [3.466, 0.567, 23.104], [6.674, 9.525, 19.343], [8.709, 6.969, 23.54], [6.31, 4.395, 12.935], [5.042, 8.473, 19.789], [8.539, 1.337, 16.789], [3.469, 9.811, 21.522], [6.963, 5.818, 23.11], [8.711, 3.154, 22.008], [3.589, 1.796, 19.036], [9.743, 6.218, 18.988], [6.626, 3.39, 17.419], [1.611, 3.247, 19.896], [6.962, 0.569, 23.108], [8.712, 8.404, 22.005], [10.397, 2.453, 14.917], [1.71, 4.521, 23.481], [8.717, 9.777, 23.473], [5.289, 3.421, 19.933], [0.157, 9.576, 19.421], [1.712, 8.402, 22.005], [5.097, 6.079, 15.966], [2.09, 2.064, 16.652], [4.597, 5.817, 18.814], [5.211, 1.717, 23.535], [5.212, 3.156, 22.008], [5.216, 8.402, 22.006], [1.707, 6.963, 23.535], [6.964, 9.814, 21.524], [10.458, 5.817, 23.111], [8.617, 7.44, 17.896], [7.283, 5.976, 17.677], [1.714, 3.155, 22.005], [3.46, 5.816, 23.112], [1.728, 8.523, 19.862], [8.711, 1.717, 23.535], [6.964, 4.562, 21.526], [6.689, 1.767, 16.146], [3.508, 9.665, 17.217], [5.32, 3.258, 15.062], [2.885, 0.847, 17.859], [1.003, 0.004, 10.603], [3.572, 2.931, 15.862], [2.367, 1.634, 10.286], [0.605, 10.388, 15.587], [6.342, 10.34, 15.236], [1.245, 6.204, 15.2], [3.036, 0.779, 14.543], [-0.006, 3.723, 17.287], [4.613, 1.307, 16.491], [6.672, 0.928, 18.796], [5.024, 8.63, 13.866], [6.815, 9.307, 13.782], [5.476, 6.916, 11.693], [5.467, 6.159, 13.857], [9.369, 1.352, 13.137], [2.289, 8.913, 14.553], [5.673, 5.261, 17.374], [0.897, 0.643, 18.435], [3.672, 8.163, 11.718], [10.275, 2.954, 12.164]]}, "notes_on_the_results": {"known_limit": "Where our DFT code holds a lanthanide's 4f shell in the core, it uses pslibrary's PAW files with an added f projector. That projector was set by agreement with VASP, so a repeat in VASP isn't wholly independent. "}, "run_times": ["melt and quench of 2 cells with the learned potential PET-MAD, 64 runs (166 atoms): 2,446 to 5,198 s each on 4 vCPUs (AMD EPYC, Intel Xeon).", "r²SCAN relaxation in our DFT code, 127 runs (166 atoms): 114 to 1,018 s each on 16 vCPUs (AMD EPYC, Intel Xeon).", "HSE06 single point in our DFT code, 4 runs (166 atoms): 541 to 1,932 s each on 16 vCPUs (AMD EPYC, Intel Xeon)."]}